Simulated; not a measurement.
{"formula": "La4AuC", "space_group": "C2/c", "property": "Mössbauer parameters", "of": {"nucleus": "197Au"}, "method": {"name": "r²SCAN", "program": "dft", "known_error": "Those of linear gold(I) were 11 to 38% too small, and those of square-planar gold(III) up to 1.9 mm/s off, most of all where the measured one is near zero."}, "notes": ["Spin–orbit coupling is left out, which can move the gradients at and beside Au. In our tests it moved some heavy elements' by next to nothing, and Bi's in Bi₂Se₃ by over half.", "Where the asymmetry is near 1, the signs and Vzz's axis say little.", "The line was fitted to shifts from −1.47 to +2.45 mm/s, so one outside that range may be further off."], "structure": {"cell": {"a": 8.467, "b": 14.892, "c": 6.551, "beta": 121.29}, "sites": [["La", "8f", 0.1305, 0.199, 0.1303], ["La", "8f", 0.2313, 0.0465, 0.6935], ["Au", "4e", 0, 0.6176, 0.25], ["C", "4e", 0, 0.0708, 0.25]], "relaxed_in": "r²SCAN", "starting_structure": "a calculated one from the Alexandria database"}, "values": {"sites": {"Au": {"isomer_shift_mm_per_s": null, "quadrupole_splitting_mm_per_s": -1.36, "Vzz_1e21_V_per_m2": -11.3, "asymmetry": 0.9, "Vzz_axis": "at 79° to its shortest bond (to La)"}}}, "ground_state": {"method": "r²SCAN", "program": "dft", "energy_above_hull_meV_per_atom": 87, "magnetic_order": "none", "kind_of_order_is_decided_in_this_method": false}, "notes_on_the_results": {"notes": ["The parameters are for atoms at rest. Velocities are for the γ ray of 77.3 keV. The splitting has the sign of eQVzz, for the ground level's tabulated quadrupole moment Q of +547 mb (Stone, IAEA, INDC(NDS)-0833, 2021).", "At Au the isomer shift comes out as +7.33 mm/s.", "By Löwdin's projections in the DFT code, Au's d orbitals hold 9.57 electrons, and dxy + dx²−y² − (dxz + dyz)/2 − dz² is −0.02, with z along the axis of Vzz. These counts move charge from anions to cations, so they compare only between sites with like neighbours, and to about 0.03 electron. A positive imbalance makes Vzz more positive, but uneven p orbitals, which aren't counted, often outweigh it.", "The isomer shift is against a source in Pt, from the density at the nucleus by a straight line that is fitted to the measured shifts of 12 sites. It misses those by nearly a fifth of their range, so the shift isn't given as a value."]}, "run_times": {"this_property": ["r²SCAN single point with electric field gradients (12 atoms, 576 k-points): 4.8 min on 4 vCPUs (Intel Xeon).", "r²SCAN single point with electric field gradients on a coarser k-mesh as a check (12 atoms, 240 k-points): 1.9 min on 4 vCPUs (Intel Xeon).", "r²SCAN single point (12 atoms, 240 k-points): 20 s on 16 vCPUs (AMD EPYC).", "Together these used 32 vCPU-minutes."]}}